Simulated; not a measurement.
{"formula": "K2AuBr7", "space_group": "I4/mmm", "property": "relaxed structure and formation energy", "method": {"name": "r²SCAN+rVV10", "program": "dft"}, "notes": ["A learned potential took the relaxation's first steps, and DFT finished it. No distortion of lower symmetry was looked for, except any that an order of spins or orbitals brings, so the crystal may be unstable against one.", "The values with spin–orbit coupling rest on a further run, with no atom moved. All the others leave it out.", "The hull is built from a list of measured and predicted phases of these elements, in the same method. Most of those were relaxed by a learned potential and then loosely by DFT, which in a few left the potential's cell as it was.", "In our tests the cohesive energies of 22 transition metals missed by 0.4 eV per atom on average, and a compound carries its elements' errors in proportion.", "A label such as Br1 counts that element's sites, in the structure's order.", "The formation energy is relative to bcc K, fcc Au and solid Br₂.", "Our list of phases has no other structure of this formula, so none was compared.", "In our tests on compounds of Rh, Ir, Pd, Pt or Au with oxygen or a halogen, the gap in r²SCAN+rVV10 was typically 30 to 50% narrower than HSE06's, which may itself be too wide."], "structure": {"cell": {"a": 7.899, "c": 11.1}, "sites": [["K", "4d", 0, 0.5, 0.25], ["Au", "2a", 0, 0, 0], ["Br", "2b", 0, 0, 0.5], ["Br", "4e", 0, 0, 0.2705], ["Br", "8h", 0.2204, 0.2204, 0]], "relaxed_in": "r²SCAN+rVV10", "before_relaxation": {"source": "a calculated one from the Alexandria database", "space_group": "I4/mmm", "cell": {"a": 8.071, "c": 11.441}, "sites": [["K", "4d", 0, 0.5, 0.25], ["Au", "2a", 0, 0, 0], ["Br", "2b", 0, 0, 0.5], ["Br", "4e", 0, 0, 0.275], ["Br", "8h", 0.2184, 0.2184, 0]]}}, "values": {"formation_energy_eV_per_atom": -0.844, "energy_above_hull_meV_per_atom": 72, "cohesive_energy_eV_per_atom": 2.45, "band_gap_eV": 1.25, "gap_is_direct": false, "least_direct_gap_eV": 1.34, "density_g_per_cm3": 4.0, "volume_Å3_per_atom": 34.63, "magnetic_order": "none", "formation_energy_with_spin_orbit_eV_per_atom": -0.844, "band_gap_with_spin_orbit_eV": 1.21, "least_direct_gap_with_spin_orbit_eV": 1.29, "dimensions_of_bonding": 3, "is_polar": false, "nearest_neighbours_Å": {"Au–Br": 2.46, "Br–Br": 2.55, "K–Br": 3.95}, "neighbours": {"K": "12 Br (8 at 3.95 and 4 at 3.96 Å) [KBr₁₂ cuboctahedron]", "Au": "6 Br (4 at 2.46 and 2 at 3.00 Å) [AuBr₄ square]", "Br1": "2 Br at 2.55 Å (180° apart)", "Br2": "1 Br at 2.55 Å, 1 Au at 3.00 Å (Br–Br–Au 180°) and 4 K at 3.96 Å", "Br3": "1 Au at 2.46 Å and 4 K at 3.95 Å"}, "lowest_mixture_of_other_formulas": [{"formula": "KAuBr4", "space_group": "P2_1/c", "share_of_atoms": 0.6, "formation_energy_eV_per_atom": -0.835, "structure_is_from": "the Materials Project"}, {"formula": "KBr3", "space_group": "Pnma", "share_of_atoms": 0.4, "formation_energy_eV_per_atom": -1.036, "structure_is_by_analogy": true}], "energy_above_that_mixture_meV_per_atom": 72}, "notes_on_the_results": {"notes": ["No moments survive from a start with parallel spins.", "The band gap is indirect, from a point near k = (0.56, 0, 0) to the zone-boundary point k = (0.5, 0.5, 0.5). The least direct gap lies at the zone-boundary point k = (0.5, 0.5, 0). Here k is in the reciprocal axes of the conventional cell."], "on_the_method": {"known_error": "On compounds with a large volume per atom in our tests, it missed measured formation enthalpies by 0.06 eV per atom and volumes by 1.7% on average. Its competing phases and elements may have used any of our builds. Put on one zero, their energies agreed within 0.13 meV per atom in nine of ten, but about one magnetic run in fifty ended in another state."}}, "run_times": {"relaxation_and_ground_state": ["The learned potential PET-MAD, first guess at the structure, which DFT may not use (10 atoms): 13 s on 4 vCPUs (Intel Xeon).", "r²SCAN+rVV10 single point, 2 runs (10 atoms): 7 s (16 k-points) and 13 s (3×3×3 k-mesh, spin-polarised) on 4 vCPUs (Intel Xeon).", "r²SCAN+rVV10 relaxation (10 atoms, 3×3×3 k-mesh, 7 steps): 26 s on 4 vCPUs (Intel Xeon).", "r²SCAN+rVV10 relaxation (10 atoms, 5×5×5 k-mesh, 5 steps): 9 s on 16 vCPUs (Intel Xeon).", "r²SCAN+rVV10 single point with band energies, 2 runs (10 atoms, 3×3×3 k-mesh): 11 s (bands at 21 k-points) and 17 s (bands at 31 k-points) on 4 vCPUs (Intel Xeon).", "r²SCAN+rVV10+SOC single point with band energies (10 atoms, 16 k-points, bands at 9 k-points): 6 s on 16 vCPUs (Intel Xeon).", "Together these used 9.8 vCPU-minutes."]}}